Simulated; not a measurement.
{"formula": "TlNi2Se2", "space_group": "I4/mmm", "property": "band gap", "method": {"name": "HSE06, without phonons or spin–orbit coupling", "program": "dft", "known_error": "In our tests HSE06 left no gap in two magnets that are measured to have one of about 1 eV or more."}, "notes": ["The calculation keeps the crystal's symmetry, so it could miss a gap that needs orbitals or charges to order, or atoms to pair.", "The remaining notes are on the crystal's structure and ground state.", "r²SCAN can give a metal moments that are too large, or that the real one lacks, and can choose the wrong order."], "caution": "Some of these results are doubtful; see the notes after them.", "values": {"band_gap_eV": 0.0, "sizes_of_the_largest_moments_within_atomic_spheres_μB": {"Ni": 0.85}}, "measured": ["Measured: band gap 0 eV (metallic, no gap).", "Measured: band gap 0 eV (a metal, no gap)."], "structure": {"cell": {"a": 3.721, "c": 14.603}, "sites": [["Tl", "2a", 0, 0, 0], ["Ni", "4d", 0, 0.5, 0.25], ["Se", "4e", 0, 0, 0.3517]], "relaxed_in": "r²SCAN", "starting_structure": "a measured one from the Crystallography Open Database"}, "ground_state": {"method": "r²SCAN", "program": "dft", "energy_above_hull_meV_per_atom": 39, "band_gap_eV": 0.0, "band_gap_with_spin_orbit_eV": 0.0, "magnetic_order": "antiferromagnetic"}, "notes_on_the_results": {"notes": ["HSE06's state is the lower of two that were found with the d or f orbitals filled differently, by 2 meV per atom.", "The remaining notes are on the crystal's structure and ground state.", "Its cell's c ends 9% longer than in the measured structure from which it began, which is beyond the usual error."]}, "run_times": {"this_property": ["HSE06 single point with band energies, 2 runs (10 atoms, 98 k-points, bands at 9 k-points, spin-polarised): 6.8 to 9.3 min each on 16 vCPUs (AMD EPYC).", "PBEsol+U single point, 2 runs (10 atoms, 16 k-points, spin-polarised): 6 to 7 s each on 4 vCPUs (AMD EPYC).", "PBEsol+U search for the lowest filling of the orbitals (10 atoms, 16 k-points, spin-polarised, light settings): 30 s on 4 vCPUs (AMD EPYC).", "Together these used 4.3 vCPU-hours."]}}